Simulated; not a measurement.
{"formula": "Cu3Au12Al", "space_group": "P4/mmm", "property": "optical response and colour of a metal", "method": {"name": "r²SCAN", "program": "dft", "known_error": "In our tests on 21 metals, its reflectance near 633 nm missed the measured one by 4 percentage points in the median, but by 19 to 28 in copper, TiN and AuAl₂, and in an earlier test by 38 in VN."}, "notes": ["The spectrum is that of independent particles, without local fields or spin–orbit coupling. The free electrons' damping isn't calculated, but taken as 0.1 eV. The transitions between bands are smeared by 0.1 eV, and their lifetimes, which would smooth peaks and dips, are left out.", "A reflectance is a flat surface's at normal incidence, and the colour is that of its mirror reflection in daylight. They and ε are means over polarisations. The film is free-standing and has that mean ε, and the sunlight is AM1.5G. The sphere is far smaller than the wavelength, and a value for a range is a mean over photon energy.", "r²SCAN puts the filled d bands of Au too high, so any transitions from them begin too low, in a true metal by some tenths of an eV.", "The lowest plasmon is taken as the first energy at which ε₁ rises through zero with an ε₂ under 2, or under 5 if that zero is sharp."], "structure": {"cell": {"a": 4.029, "c": 16.047}, "sites": [["Cu", "1a", 0, 0, 0], ["Cu", "2g", 0, 0, 0.2468], ["Au", "1c", 0.5, 0.5, 0], ["Au", "1d", 0.5, 0.5, 0.5], ["Au", "2h", 0.5, 0.5, 0.2483], ["Au", "4i", 0, 0.5, 0.1239], ["Au", "4i", 0, 0.5, 0.3735], ["Al", "1b", 0, 0, 0.5]], "relaxed_in": "r²SCAN", "starting_structure": "a calculated one from the Alexandria database"}, "values": {"unscreened_plasma_energy_of_free_electrons_eV": 6.92, "least_unscreened_plasma_energy_over_polarisations_eV": 6.64, "polarisation_of_plasmon_and_onset": "none, as they are those of the mean ε", "lowest_plasmon_eV": null, "interband_onset_eV": null, "reflectance_percent": {"450 nm": 46, "550 nm": 58, "633 nm": 80, "650 nm": 83}, "permittivity_at_633_nm": {"ε1": -11, "ε2": 4.8}, "interband_ε2": {"0.5 eV": 116, "0.75 eV": 44, "1 eV": 19, "1.25 eV": 10, "1.5 eV": 5.9, "2 eV": 4.4, "3 eV": 9.6, "5 eV": 4.9}, "plasmonic_quality_−ε1/ε2_at_633_nm": 2.3, "colour_CIELAB": {"L*": 82, "a*": 13, "b*": 14, "C*": 19}, "sunlight_absorbed_by_an_opaque_piece_percent": 23, "daylight_through_a_10_nm_film_percent": 50, "width_of_hyperbolic_range_eV": 0.0, "absorption_of_a_small_sphere_in_water_um2_per_um3": {"400 to 700 nm": 28, "700 to 1350 nm": 1.4}, "mean_interband_ε2_from_800_to_2500_nm": 30}, "ground_state": {"method": "r²SCAN", "program": "dft", "energy_above_hull_meV_per_atom": 36, "magnetic_order": "none"}, "notes_on_the_results": {"notes": ["The free electrons' plasma energy is 6.92 eV (7.1 across c and 6.6 along c). The mean ε₁ first rises through zero at 5.50 eV, but with an ε₂ of 4.7 that is too damped to count as a plasmon. With such a loss a zero counts only if its width is under a fifth of its energy, and this one's width is more than that energy. The mean ε has no plasmon up to 23 eV.", "Up to 8 eV, the mean ε₂ of the transitions between bands has a local peak of 9.7 at 2.9 eV. It is already over 1 at 0.3 eV, the lowest energy that is looked at, so no onset is given.", "Between 0.5 and 5 eV, a small sphere of it in water absorbs with its most prominent peak at 2.28 eV, where its cross-section for each volume is 39 μm² per μm³ and ε is −4.4 + 5.7i for the polarisation that absorbs most. By 5 eV that cross-section has risen further, to 77. The sphere's plasmon needs ε₁ near −3.5 and a small ε₂.", "From 5.46 eV to 5.67 eV, ε₁ is negative for one polarisation and positive for another. But to count as hyperbolic it has to be larger in size than ε₂ in both, and no such range is 0.05 eV wide. Within that stretch it comes nearest at 5.60 eV, where ε is −0.03 + 4.7i across c and 0.13 + 4.5i along c."]}, "run_times": {"this_property": ["r²SCAN single point with independent-particle optics (16 atoms, 256 k-points, 128-point k-mesh for the optics, 229 bands, k·p interpolation between the k-points): 5.6 min on 4 vCPUs (Intel Xeon)."]}}